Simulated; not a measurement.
{"formula": "ZrCoGa", "space_group": "P-62m", "property": "orbital make-up of the electronic states", "method": {"name": "r²SCAN, with Löwdin's projections of the states", "program": "our DFT code", "known_error": "In our tests on 61 crystals, our DFT code and VASP agreed within 0.05 eV on a centre and 1 point on a share nine times in ten, but another choice of orbitals often changes a share by 10 to 60% of itself, and typically moves a centre by 0.1 eV, or by 0.3 for an early metal's d and 0.7 for a metal's p."}, "notes": ["Our DFT code projects the states on free atoms' orbitals, made orthogonal by Löwdin's method, and our own script averages over energy, so counts and shares are approximate.", "A shell's centre is the mean energy of the middle 80% of its filled states, over all its element's atoms, and its marks are the means around their 10% and 90% points. Its count includes its share of the bonds, so a formally empty shell has one too.", "Energies are from the Fermi level, and states are counted down to −12 eV, or −17 for Zr 4d, Ga 4s and Ga 4p. A shell may have gaps between its marks, so its centre is a mean and needn't be a level. Weight in a distant band can pull a mark far out, and the centre too.", "Densities of states are of both spins, and are converged to about 5%, except beside narrow peaks and in dips. Those at the Fermi level are averaged over about 0.1 eV, so beside a steep edge they take in its tail.", "The rest of the states lies in shells that aren't named, such as most elements' outer s, or in no orbital, as between the atoms. Most metals' empty p shells aren't projected on, so their neighbours' counts and shares take in part of that weight.", "The remaining notes are on the crystal's structure and ground state.", "r²SCAN puts the magnetic metals Cr, Fe and Co too low in energy beside many of their compounds, so one that has been made can seem unstable, most of all where that element is among its competing phases.", "r²SCAN can give a metal moments that are too large, or that the real one lacks, and can choose the wrong order."], "caution": "The crystal's structure or ground state is in some doubt; see the notes after the results.", "structure": {"cell": {"a": 7.005, "c": 3.278}, "sites": [["Zr", "3f", 0.4, 0, 0], ["Co", "1a", 0, 0, 0], ["Co", "2d", "1/3", "2/3", 0.5], ["Ga", "3g", 0.735, 0, 0.5]], "relaxed_in": "r²SCAN", "starting_structure": "a calculated one from the Materials Project"}, "values": {"filled_shells": {"Zr 4d": {"electrons_per_atom": 3.1, "centre_eV": -2.23, "lower_mark_eV": -5.3, "upper_mark_eV": -0.5}, "Co 3d": {"electrons_per_atom": 7.9, "centre_eV": -1.87, "lower_mark_eV": -3.2, "upper_mark_eV": -0.8}, "Ga 4s": {"electrons_per_atom": 1.1, "centre_eV": -6.85, "lower_mark_eV": -8.7, "upper_mark_eV": -3.1}, "Ga 4p": {"electrons_per_atom": 2.4, "centre_eV": -2.8, "lower_mark_eV": -6.0, "upper_mark_eV": -0.5}}, "states_at_the_fermi_level_per_eV_per_atom": 0.6, "mean_states_per_eV_per_atom_in_ranges_from_the_fermi_level": {"−1.5 to 0 eV": 1.09, "−0.3 to 0 eV": 0.62, "0 to 0.3 eV": 0.44, "0 to 1.5 eV": 0.49}, "shares_at_the_fermi_level_percent": {"Zr 4d": 35, "Co 3d": 34, "Ga 4p": 22, "Ga 4s": 1, "the rest": 8}, "states_at_the_fermi_level_per_eV_per_atom_of_its_element": {"Zr 4d": 0.63, "Co 3d": 0.61, "Ga 4s": 0.014, "Ga 4p": 0.4}}, "ground_state": {"method": "r²SCAN", "program": "our DFT code", "energy_above_hull_meV_per_atom": 5, "magnetic_order": "ferrimagnetic", "kind_of_order_is_decided_in_this_method": false}, "notes_on_the_results": {"notes": ["Within 1.5 eV of the Fermi level the density of states, per eV and atom and averaged over about 0.1 eV, is highest (1.92) at −1.35 eV. It stays above half of that from −2.78 to −0.58 eV. Within 1.5 eV of the Fermi level it is lowest (0.17) at +0.40 eV.", "The remaining notes are on the crystal's structure and ground state.", "The magnetic order is undecided, since most of the net moment is that of Co spins, alone or in chains or layers, on which the other spins' couplings largely cancel, and no order was obtained that differs only in that these alternate."]}, "run_times": {"this_property": ["Our DFT code, r²SCAN single point with density of states (9 atoms, 396 k-points, 2,420-point k-mesh for the density of states, spin-polarised): 39 s on 16 vCPUs (AMD EPYC)."]}}